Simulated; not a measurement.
{"series": "NiCp2* → Ni(cyclo[CCHCHCHCH])(Cp)* + H* (Cp is cyclopentadienyl, C5H5) on NiSi(111)", "what_changes": "the layer that covers the face", "about": "These values are gathered from the members' own records, and the series may have further members that aren't given here. A pair of members is compared in the methods that have both. The methods disagree on it if two put it in opposite orders, each by more than any stated margin, and it's otherwise too close to tell if one is within that margin. Signs are counted likewise. A percentage is null where the mean size is within the margin. Agreement between methods doesn't show that they're right.", "quantities": [{"quantity": "the top above the free molecule, in eV", "methods_and_checks": ["Plane-wave PAW DFT. rev-vdW-DF2 made the structures and vibrations, from starts that learned potentials proposed, and r²SCAN+rVV10, optB88-vdW and RPBE are single points on those structures. optB88-vdW is close kin to rev-vdW-DF2, so their agreement shows little. RPBE has no dispersion, so it binds large fragments too weakly, to the slab and to each other. A star marks what is adsorbed. Energies are electronic, with no zero-point energy unless they say so. PET-MAD ran with D3 dispersion. A covered cell keeps its whole layer, and no barrier to getting through that is counted. Against 15 barriers of small molecules on Ru, Rh, Ir and NiAl, derived from measurements (three are those of functionals that match molecular beams, one of them RPBE), the mean absolute error was 0.41 eV (46% of the mean size) in rev-vdW-DF2, 0.50 (55%) in r²SCAN+rVV10, 0.35 (39%) in optB88-vdW and 0.16 (18%) in RPBE. On average rev-vdW-DF2 put the 7 from the gas 0.56 eV (77%) too low, the 5 splittings on the surface 0.29 eV (31%) too low and the 3 recombinations 0.28 eV (22%) too high. In rev-vdW-DF2, 29 differences between them of over 0.2 eV (0.87 on average) were 58% off, and 86% had the right sign. So rev-vdW-DF2 missed our pass mark (0.2 eV and 25%, with differences under 50% off and 85% right in sign). RPBE met it. Trends between faces are barely tested. No measured case had a halogen, a precursor or a large ligand, or was on Mo or a silicide. That check is of clean faces. Among spectators only two values were checked, water's binding among O on Ru and CO's barrier to burning among O on Rh (with 0.44 of a layer, against the measured 0.5), and the mean absolute error was 0.18 eV (20% of the mean size) in rev-vdW-DF2, 0.33 (37%) in r²SCAN+rVV10, 0.18 (21%) in optB88-vdW and 0.27 (30%) in RPBE. These are too few for a pass."], "members": [{"member": "none", "rev-vdW-DF2": -0.93, "r²SCAN+rVV10": -0.85, "optB88-vdW": -0.92, "RPBE": 0.46}, {"member": "(Cp)*, 2 in the cell, or 1.3 a nm² (Cp is cyclopentadienyl, C5H5)", "note": "Its own record lists doubts.", "rev-vdW-DF2": -0.69, "r²SCAN+rVV10": -0.68, "optB88-vdW": -0.84, "RPBE": 0.62}, {"member": "(Cp)*, 3 in the cell, or 1.9 a nm² (Cp is cyclopentadienyl, C5H5)", "note": "Its own record lists doubts.", "rev-vdW-DF2": -0.44, "r²SCAN+rVV10": -0.45, "optB88-vdW": -0.61, "RPBE": 1.09}, {"member": "H*, 4 in the cell, or 2.6 a nm²", "note": "Its own record lists doubts.", "rev-vdW-DF2": -0.5, "r²SCAN+rVV10": -0.48, "optB88-vdW": -0.55, "RPBE": 0.79}, {"member": "N(CH3)2*, 4 in the cell, or 2.6 a nm²", "note": "Its own record lists doubts.", "rev-vdW-DF2": -0.38, "r²SCAN+rVV10": -0.37, "optB88-vdW": -0.56, "RPBE": 1.57}, {"member": "Si*, 4 in the cell, or 2.6 a nm²", "rev-vdW-DF2": -0.44, "r²SCAN+rVV10": -0.36, "optB88-vdW": -0.48, "RPBE": 0.73}, {"member": "I*, 6 in the cell, or 3.9 a nm²", "note": "Its own record lists doubts.", "rev-vdW-DF2": -0.46, "r²SCAN+rVV10": -0.4, "optB88-vdW": -0.53, "RPBE": 1.38}, {"member": "CH3*, 8 in the cell, or 5.2 a nm²", "note": "Its own record lists doubts. ", "rev-vdW-DF2": 0.8, "r²SCAN+rVV10": 1.04, "optB88-vdW": 0.82, "RPBE": 2.74}, {"member": "Cl*, 8 in the cell, or 5.2 a nm²", "note": "Its own record lists doubts. ", "rev-vdW-DF2": -0.12, "r²SCAN+rVV10": 0.13, "optB88-vdW": -0.19, "RPBE": 1.68}, {"member": "Ni*, 12 in the cell, or 7.8 a nm²", "note": "Its own record lists doubts.", "r²SCAN+rVV10": -1.93, "optB88-vdW": -1.9, "RPBE": 0.05}]}]}